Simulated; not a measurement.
{"material": "amorphous SiO₂/largely crystalline HfO₂ with an oxide layer of 75% V and 25% Sn", "family": "dipole layers between amorphous silica and largely crystalline hafnia", "design": {"dopant": "Sn", "codopant": "V", "share": 75}, "added_cations_1e14_per_cm2": {"Sn": 1.81, "V": 5.44}, "method": "Learned potentials made this structure. NEP89 quenched the two films, and PET-MAD relaxed them, and then, with every mass set to 25 u, melted the middle of the stack at 5000 K, held it at 3200 K for 4.5 ps, cooled it to 1400 K in 9 ps and then to 100 K, and relaxed it. r²SCAN at 500 eV (PAW, Γ point, dipole correction) then relaxed it for up to 12 steps, towards 0.12 eV/Å. Atoms tagged 0 stayed where the potentials put them, and those tagged 2 moved as one body. The undoped stacks' and crystalline oxides' values were calculated beforehand in the DFT code, with the same PAW files. A threshold shift is the vacuum step of a blank, which is the same stack with a layer of HfO₂, less this stack's.", "check_against_measurements": "This method missed its check: for six elements, differences between mean shifts were 0.32 V off, where 0.25 was allowed and predicting no change gives 0.44. That supports a large change's direction, and not its size. The other quantities are unchecked. No measured shift was compared for Sn. No measured shift was compared for V.", "limits": "There is no silicon channel, gate metal or fixed charge, and the layer was put at the interface by hand. The potentials have no explicit long-range electrostatics. PET-MAD's energies favour large dipoles more than r²SCAN's do, so it probably exaggerates differences between layers. The slab's free faces can set its gap. The melt's height is fixed by an assumed volume for each oxide, which the added thickness mostly repeats.", "note": "This is one small glass. Its step scatters from glass to glass by 0.6 to 1.2 V, depending on the layer, so only the mean of many is a prediction. A state's shares are as the DFT code divides it among the atoms, and another division would give other shares.", "zero_of_the_shifts": "The blank only adds HfO₂ to HfO₂, which should shift nothing, yet its vacuum step lies 0.26 ± 0.05 V from that of the stack with no layer, for an unknown cause. So the zero of these shifts is unsure by about that much, and those from the blank were mostly more negative than the measured ones. This layer's mean shift is negative from the blank and positive from the stack with no layer, so the calculation doesn't show which way it moves a threshold.", "threshold_shift_of_all_cells_V": {"mean": -0.144, "standard_error": 0.078, "cells": 119, "mean_from_the_stack_with_no_layer": 0.134}, "r2SCAN": {"vacuum_step_hafnia_less_silica_eV": -2.513, "slab_gap_eV": 2.0, "highest_filled_state_shares": {"O": 0.96, "Si": 0.04, "Hf": 0.0, "V": 0.0, "Sn": 0.0}, "lowest_empty_state_shares": {"O": 0.26, "Si": 0.0, "Hf": 0.03, "V": 0.7, "Sn": 0.01}, "threshold_shift_V": 0.838, "largest_force_left_eV_per_angstrom": 0.095, "dopants": {"Sn": {"effective_coordination_number": 5.34, "oxygen_bond_angstrom": 2.034, "share_of_its_oxygens_on_Si": 0.18, "share_of_its_oxygens_on_Hf": 0.45}, "V": {"effective_coordination_number": 3.94, "oxygen_bond_angstrom": 1.727, "share_of_its_oxygens_on_Si": 0.04, "share_of_its_oxygens_on_Hf": 0.7}}, "Si_O_Si_bridges": 46, "oxygens_on_one_Si": 4, "O_O_bonds": 0}, "structure_from_the_learned_potentials": {"cell_angstrom": [10.5, 10.5, 30.0], "elements": "O O O Si O O O Si Si Si O O O O Si O O O O O O O O O O Si Si O O O Si Si O Si O O Si O O O Si Si Si O Si O O Si O O O O O O O O Si O Si O O Si Si O Si O Si Si O Si O O O Hf O O Hf O O Hf O O O Hf O O Hf Hf Hf O O Hf Hf O O O Hf Hf O O O O O O O Hf O Hf Hf Hf O O O O O O O Hf O O Hf O O Hf O Hf O O O Hf Hf O Hf O O O O O O O O Hf Hf O O O V O O O O V O O V Sn O O V V Sn O O O O O O V O O O", "tags": "100111011010110110000010100110101110001000001010011100100010110000110111221221111112122221112211212222122111121212221111221121111111212112222121111111111111111111111111111", "positions_angstrom": [[7.627, 2.296, 12.129], [8.244, 7.063, 5.196], [1.873, 1.411, 7.015], [2.001, 3.576, 11.328], [1.354, 4.949, 11.957], [2.532, 6.223, 10.1], [1.326, 9.439, 7.285], [7.006, 6.333, 10.906], [10.059, 2.777, 9.6], [7.905, 9.722, 8.492], [7.158, 4.916, 11.721], [9.821, 8.393, 6.474], [8.652, 10.197, 11.94], [2.138, 2.479, 12.496], [4.308, 3.884, 6.405], [1.56, 10.43, 12.001], [5.85, 3.213, 10.153], [9.495, 9.501, 8.821], [7.973, 9.884, 5.281], [5.726, 4.216, 5.681], [7.394, 2.097, 5.549], [3.8, 10.243, 7.51], [10.187, 1.596, 12.84], [7.485, 3.846, 7.598], [7.894, 7.639, 11.382], [7.238, 3.66, 5.985], [0.405, 1.994, 6.765], [1.018, 3.009, 10.191], [7.394, 5.944, 9.357], [1.698, 5.361, 7.751], [4.561, 7.495, 12.386], [2.68, 9.256, 8.132], [3.414, 3.827, 10.585], [2.247, 9.161, 11.313], [9.277, 1.638, 10.38], [7.784, 0.582, 7.611], [1.443, 4.853, 6.221], [3.001, 4.612, 5.71], [1.142, 9.041, 18.415], [8.394, 4.509, 5.206], [8.338, 4.94, 8.456], [3.43, 1.327, 7.405], [1.965, 6.646, 8.691], [0.536, 7.417, 8.748], [7.459, 9.233, 11.406], [4.382, 4.26, 8.009], [9.297, 4.199, 9.519], [0.031, 8.687, 7.877], [7.431, 8.528, 7.453], [2.364, 9.524, 9.723], [3.733, 8.832, 11.892], [5.334, 3.187, 12.749], [0.649, 3.451, 6.128], [0.347, 5.81, 5.418], [7.087, 9.681, 9.865], [4.195, 2.248, 6.318], [9.213, 5.822, 5.733], [9.158, 5.789, 7.36], [6.514, 3.405, 11.661], [9.852, 1.128, 5.885], [3.384, 6.388, 12.611], [1.263, 1.189, 12.967], [8.248, 0.815, 6.057], [3.086, 7.684, 8.072], [8.273, 8.459, 6.038], [10.147, 2.132, 8.16], [2.09, 6.359, 11.653], [4.392, 3.328, 9.398], [3.798, 1.894, 8.877], [8.897, 1.297, 11.903], [1.35, 7.818, 11.684], [6.189, 9.567, 12.328], [9.201, 1.039, 22.528], [5.278, 9.875, 23.229], [0.415, 3.943, 18.462], [4.004, 2.733, 24.426], [5.477, 6.196, 22.916], [8.09, 10.186, 20.51], [9.508, 7.918, 22.145], [3.99, 3.865, 20.149], [6.13, 4.585, 19.501], [2.115, 4.79, 20.427], [2.919, 2.064, 19.788], [2.897, 7.758, 24.173], [4.883, 1.107, 14.362], [1.109, 4.409, 22.733], [5.371, 2.663, 22.886], [7.831, 0.996, 24.064], [0.44, 6.405, 22.716], [4.031, 9.648, 15.527], [5.256, 2.171, 18.347], [4.686, 0.776, 19.817], [2.657, 4.412, 24.035], [3.458, 9.713, 24.621], [8.785, 3.755, 22.208], [3.06, 9.986, 20.263], [0.039, 2.607, 22.993], [1.755, 0.538, 19.015], [6.077, 8.144, 23.718], [6.926, 5.983, 24.413], [3.864, 4.316, 22.39], [6.392, 4.381, 22.509], [3.705, 4.652, 18.382], [8.791, 9.517, 24.026], [1.203, 8.353, 23.263], [8.003, 7.961, 16.909], [5.285, 2.44, 20.857], [9.162, 1.277, 20.208], [7.828, 4.74, 20.618], [8.052, 7.617, 23.587], [8.488, 5.446, 18.66], [9.2, 2.666, 24.546], [3.709, 2.998, 15.387], [1.526, 2.742, 24.598], [1.628, 6.167, 24.477], [1.181, 0.75, 23.058], [7.844, 1.506, 17.258], [6.989, 8.66, 20.113], [0.244, 2.658, 20.873], [7.195, 6.829, 21.644], [10.289, 9.846, 22.464], [3.931, 7.786, 22.514], [4.655, 7.043, 16.493], [3.196, 1.026, 15.752], [6.215, 0.053, 24.804], [4.991, 6.074, 18.413], [8.114, 2.95, 19.614], [5.929, 9.972, 18.815], [6.622, 7.568, 18.401], [3.353, 8.015, 20.568], [6.725, 3.187, 17.76], [5.418, 9.306, 21.166], [7.963, 4.309, 23.911], [5.306, 4.977, 14.459], [6.494, 0.934, 22.499], [1.36, 7.511, 20.746], [7.501, 0.34, 14.503], [6.725, 2.748, 24.394], [9.356, 6.042, 23.923], [3.881, 0.936, 22.55], [4.082, 6.024, 24.435], [4.785, 9.057, 17.326], [2.757, 1.132, 24.197], [3.527, 0.132, 17.836], [9.429, 4.028, 16.523], [0.636, 6.394, 18.424], [8.39, 0.523, 15.917], [4.58, 6.271, 20.569], [0.287, 10.415, 20.614], [9.757, 1.416, 15.45], [5.492, 6.887, 11.182], [5.168, 2.904, 14.508], [9.984, 5.419, 20.813], [6.185, 5.099, 16.95], [0.605, 4.243, 20.162], [5.742, 9.705, 14.267], [7.346, 6.855, 15.321], [9.097, 9.556, 16.527], [9.765, 5.408, 17.579], [0.325, 7.863, 19.249], [10.478, 2.416, 17.006], [9.56, 6.656, 16.491], [6.404, 2.913, 15.638], [3.843, 7.827, 18.666], [1.761, 0.836, 14.458], [1.777, 1.674, 17.145], [5.26, 7.714, 13.858], [5.794, 6.148, 15.48], [10.246, 1.177, 18.552], [9.122, 8.105, 19.055], [6.503, 9.206, 16.186]]}, "structure_after_r2SCAN": {"cell_angstrom": [10.5, 10.5, 30.0], "elements": "O O O Si O O O Si Si Si O O O O Si O O O O O O O O O O Si Si O O O Si Si O Si O O Si O O O Si Si Si O Si O O Si O O O O O O O O Si O Si O O Si Si O Si O Si Si O Si O O O Hf O O Hf O O Hf O O O Hf O O Hf Hf Hf O O Hf Hf O O O Hf Hf O O O O O O O Hf O Hf Hf Hf O O O O O O O Hf O O Hf O O Hf O Hf O O O Hf Hf O Hf O O O O O O O O Hf Hf O O O V O O O O V O O V Sn O O V V Sn O O O O O O V O O O", "tags": "100111011010110110000010100110101110001000001010011100100010110000110111221221111112122221112211212222122111121212221111221121111111212112222121111111111111111111111111111", "positions_angstrom": [[7.587, 2.317, 12.117], [8.244, 7.063, 5.196], [1.873, 1.411, 7.015], [1.979, 3.556, 11.316], [1.333, 4.932, 11.943], [2.533, 6.218, 10.099], [1.326, 9.439, 7.285], [6.981, 6.342, 10.894], [10.028, 2.764, 9.594], [7.905, 9.722, 8.492], [7.121, 4.935, 11.731], [9.821, 8.393, 6.474], [8.593, 10.21, 11.961], [2.117, 2.458, 12.49], [4.308, 3.884, 6.405], [1.504, 10.413, 11.995], [5.84, 3.23, 10.134], [9.495, 9.501, 8.821], [7.973, 9.884, 5.281], [5.726, 4.216, 5.681], [7.394, 2.097, 5.549], [3.8, 10.243, 7.51], [10.139, 1.614, 12.801], [7.485, 3.846, 7.598], [7.86, 7.647, 11.387], [7.238, 3.66, 5.985], [0.405, 1.994, 6.765], [0.981, 2.974, 10.211], [7.388, 5.943, 9.359], [1.698, 5.361, 7.751], [4.517, 7.49, 12.366], [2.68, 9.256, 8.132], [3.388, 3.817, 10.572], [2.205, 9.153, 11.303], [9.215, 1.625, 10.353], [7.784, 0.582, 7.611], [1.443, 4.853, 6.221], [3.001, 4.612, 5.71], [0.978, 9.103, 18.333], [8.394, 4.509, 5.206], [8.338, 4.94, 8.456], [3.43, 1.327, 7.405], [1.965, 6.646, 8.691], [0.536, 7.417, 8.748], [7.422, 9.238, 11.399], [4.382, 4.26, 8.009], [9.281, 4.194, 9.529], [0.031, 8.687, 7.877], [7.431, 8.528, 7.453], [2.35, 9.524, 9.725], [3.688, 8.835, 11.908], [5.282, 3.209, 12.706], [0.649, 3.451, 6.128], [0.347, 5.81, 5.418], [7.074, 9.685, 9.861], [4.195, 2.248, 6.318], [9.213, 5.822, 5.733], [9.158, 5.789, 7.36], [6.49, 3.426, 11.635], [9.852, 1.128, 5.885], [3.352, 6.378, 12.603], [1.202, 1.187, 12.932], [8.248, 0.815, 6.057], [3.086, 7.684, 8.072], [8.273, 8.459, 6.038], [10.147, 2.132, 8.16], [2.061, 6.343, 11.64], [4.378, 3.33, 9.386], [3.798, 1.894, 8.877], [8.845, 1.306, 11.877], [1.322, 7.802, 11.672], [6.137, 9.556, 12.313], [9.021, 1.102, 22.454], [5.097, 9.939, 23.154], [0.247, 4.013, 18.424], [3.823, 2.796, 24.352], [5.296, 6.26, 22.842], [7.907, 10.266, 20.447], [9.335, 7.986, 22.072], [3.823, 3.922, 20.05], [5.958, 4.645, 19.422], [1.957, 4.851, 20.372], [2.755, 2.131, 19.695], [2.717, 7.822, 24.098], [4.757, 1.154, 14.305], [0.929, 4.472, 22.659], [5.19, 2.726, 22.812], [7.651, 1.06, 23.99], [0.259, 6.468, 22.642], [3.913, 9.707, 15.446], [5.115, 2.246, 18.263], [4.529, 0.845, 19.715], [2.477, 4.475, 23.961], [3.278, 9.777, 24.547], [8.606, 3.82, 22.137], [2.911, 10.061, 20.176], [-0.142, 2.67, 22.918], [1.597, 0.605, 18.934], [5.896, 8.208, 23.643], [6.745, 6.047, 24.339], [3.683, 4.379, 22.316], [6.211, 4.445, 22.435], [3.529, 4.718, 18.297], [8.611, 9.58, 23.952], [1.022, 8.417, 23.189], [7.857, 8.014, 16.828], [5.111, 2.493, 20.783], [8.994, 1.343, 20.123], [7.65, 4.808, 20.531], [7.872, 7.681, 23.513], [8.328, 5.536, 18.596], [9.019, 2.729, 24.471], [3.566, 3.045, 15.299], [1.346, 2.805, 24.524], [1.447, 6.231, 24.403], [1.001, 0.813, 22.983], [7.695, 1.554, 17.218], [6.83, 8.723, 20.028], [0.088, 2.71, 20.806], [7.028, 6.888, 21.566], [10.108, 9.91, 22.39], [3.75, 7.849, 22.44], [4.5, 7.091, 16.406], [3.078, 1.085, 15.702], [6.034, 0.116, 24.729], [4.826, 6.131, 18.312], [7.965, 3.036, 19.542], [5.769, 10.027, 18.736], [6.46, 7.638, 18.311], [3.218, 8.095, 20.483], [6.586, 3.264, 17.675], [5.248, 9.34, 21.09], [7.783, 4.373, 23.837], [5.195, 5.008, 14.398], [6.314, 0.998, 22.425], [1.216, 7.599, 20.68], [7.371, 0.406, 14.474], [6.544, 2.812, 24.32], [9.175, 6.105, 23.849], [3.7, 1.0, 22.476], [3.902, 6.088, 24.361], [4.634, 9.096, 17.25], [2.576, 1.196, 24.122], [3.385, 0.192, 17.76], [9.265, 4.089, 16.48], [0.468, 6.458, 18.393], [8.273, 0.598, 15.872], [4.423, 6.346, 20.478], [0.109, 10.472, 20.536], [9.63, 1.511, 15.394], [5.463, 6.892, 11.174], [5.047, 2.957, 14.446], [9.827, 5.495, 20.762], [6.041, 5.165, 16.873], [0.442, 4.309, 20.12], [5.622, 9.762, 14.212], [7.248, 6.868, 15.262], [8.952, 9.617, 16.462], [9.618, 5.493, 17.518], [0.162, 7.949, 19.197], [10.349, 2.503, 16.94], [9.44, 6.736, 16.436], [6.288, 2.966, 15.573], [3.671, 7.886, 18.574], [1.639, 0.836, 14.443], [1.638, 1.752, 17.082], [5.19, 7.723, 13.849], [5.659, 6.229, 15.373], [10.095, 1.261, 18.477], [8.956, 8.2, 19.016], [6.365, 9.228, 16.107]]}, "run_times": ["melt and quench of 2 cells with the learned potential PET-MAD, 64 runs (171 atoms): 2,137 to 6,844 s each on 4 vCPUs (AMD EPYC, Intel Xeon).", "r²SCAN relaxation, 128 runs (171 atoms): 112 to 1,856 s each on 16 vCPUs (AMD EPYC, Intel Xeon).", "HSE06 single point, 4 runs (171 atoms): 634 to 1,281 s each on 16 vCPUs (AMD EPYC, Intel Xeon)."]}